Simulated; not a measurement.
{"formula": "Y2ScIn", "space_group": "P4/mmm", "property": "electric field gradients and quadrupole couplings", "method": {"name": "r²SCAN", "program": "dft", "known_error": "In our tests on 74 crystals, none a known magnet or with a U, 83 quadrupole couplings lay typically 10% from the measured ones, but small ones can be far off, and in four salts with nearly degenerate d orbitals Fe's Mössbauer splittings were mostly 1.6 to 3 times too large."}, "notes": ["The gradients are for atoms at rest. Vzz is the tensor's principal value of largest size. A coupling is the size of eQVzz/h, for the isotope's tabulated quadrupole moment Q (Stone, IAEA, INDC(NDS)-0833, 2021).", "Spin–orbit coupling is left out, which can move the gradients at and beside In. In our tests it moved some heavy elements' by next to nothing, and Bi's in Bi₂Se₃ by over half.", "The gradients are those of the magnetic state, whose order, uneven filling of the orbitals or slight distortion can give a site a gradient or an asymmetry that the structure's symmetry forbids. Where it makes a site's atoms differ, the largest is given. An NQR line leaves out the hyperfine field of that order, which would split it.", "The remaining notes are on the crystal's structure and ground state.", "r²SCAN can give a metal moments that are too large, or that the real one lacks, and can choose the wrong order."], "caution": "Some of these results are doubtful; see the notes after them.", "values": {"sites": {"Y": {"Vzz_1e21_V_per_m2": 0.83, "asymmetry": 0.96}, "Sc": {"Vzz_1e21_V_per_m2": -1.61, "asymmetry": 0.0, "isotope": "45Sc", "quadrupole_coupling_size_MHz": 8.57, "highest_NQR_line_MHz": 1.84}, "In": {"Vzz_1e21_V_per_m2": -2.73, "asymmetry": 0.0, "Vzz_axis": "along c", "isotope": "115In", "quadrupole_coupling_size_MHz": 51.0, "highest_NQR_line_MHz": 8.5}}}, "structure": {"cell": {"a": 4.811, "c": 4.688}, "sites": [["Y", "2e", 0, 0.5, 0.5], ["Sc", "1a", 0, 0, 0], ["In", "1c", 0.5, 0.5, 0]], "relaxed_in": "r²SCAN", "starting_structure": "a calculated one from the Alexandria database"}, "ground_state": {"method": "r²SCAN", "program": "dft", "energy_above_hull_meV_per_atom": 42, "magnetic_order": "ferromagnetic", "kind_of_order_is_decided_in_this_method": false}, "notes_on_the_results": {"notes": ["By Löwdin's projections, In's p orbital along the axis of Vzz holds 0.94 electrons, and the two across it 0.94 each on average. These counts move charge from anions to cations, so they compare only between sites with like neighbours, and to about 0.03 electron. In our tests an imbalance of under 0.2 electron followed the gradient poorly.", "At Y and Sc, a coarser mesh of k-points may change the gradient by up to a quarter, or by 0.04 × 10²¹ V/m² where it is small.", "Where the asymmetry is near 1, Vzz's sign and axis say little.", "The remaining notes are on the crystal's structure and ground state.", "The magnetic order is undecided, since the lowest states are too close to rank with confidence."]}, "run_times": {"this_property": ["r²SCAN single point with electric field gradients, 2 runs (4 atoms, spin-polarised): 33 s (3,456 k-points) and 80 s (9,248 k-points) on 16 vCPUs (AMD EPYC).", "r²SCAN single point (4 atoms, 1,936 k-points, spin-polarised): 78 s on 4 vCPUs (AMD EPYC).", "Together these used 35 vCPU-minutes."]}}